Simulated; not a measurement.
{"formula": "Hf2NiSb", "space_group": "P2_1/m", "property": "relaxed structure and formation energy", "method": {"name": "r²SCAN", "program": "dft", "known_error": "On magnetic metals in our tests, it missed measured formation enthalpies by 0.08 eV per atom and volumes by 2% on average. Its competing phases and elements may have used any of our builds. Put on one zero, their energies agreed within 0.13 meV per atom in nine of ten, but about one magnetic run in fifty ended in another state."}, "notes": ["A learned potential took the relaxation's first steps, and DFT finished it. No distortion of lower symmetry was looked for, except any that an order of spins or orbitals brings, so the crystal may be unstable against one.", "The values with spin–orbit coupling rest on a further run, with no atom moved and the spins started along c. All the others leave it out.", "The hull is built from a list of measured and predicted phases of these elements, in the same method. Most of those were relaxed by a learned potential and then loosely by DFT, which in a few left the potential's cell as it was.", "In our tests the cohesive energies of 22 transition metals missed by 0.4 eV per atom on average, and a compound carries its elements' errors in proportion.", "The states at the Fermi level are averaged over about 0.1 eV.", "A label such as Hf1 counts that element's sites, in the structure's order.", "The formation energy is relative to hcp Hf, ferromagnetic fcc Ni and rhombohedral Sb.", "Our list of phases has no other structure of this formula, so none was compared."], "caution": "Some of these results are doubtful; see the notes after them.", "values": {"formation_energy_eV_per_atom": -0.558, "energy_above_hull_meV_per_atom": 32, "cohesive_energy_eV_per_atom": 5.54, "band_gap_eV": 0.0, "states_at_fermi_level_per_eV_per_atom": 0.68, "unenhanced_sommerfeld_coefficient_mJ_per_K2_per_mol_of_atoms": 1.6, "density_g_per_cm3": 11.61, "volume_Å3_per_atom": 19.22, "magnetic_order": "ferromagnetic", "kind_of_order_is_decided_in_this_method": false, "net_moment_μB_per_formula_unit": 0.25, "formation_energy_with_spin_orbit_eV_per_atom": -0.558, "band_gap_with_spin_orbit_eV": 0.0, "states_at_fermi_level_with_spin_orbit_per_eV_per_atom": 0.68, "dimensions_of_bonding": 3, "is_polar": false, "nearest_neighbours_Å": {"Ni–Sb": 2.57, "Hf–Ni": 2.63}, "neighbours": {"Hf1": "3 Ni (2 at 2.68 and 1 at 3.10 Å), 4 Sb (1 at 2.88, 2 at 2.94 and 1 at 2.95 Å) and 7 Hf at 3.34 to 3.77 Å", "Hf2": "4 Ni (1 at 2.63, 2 at 2.69 and 1 at 3.34 Å), 3 Sb (2 at 2.96 and 1 at 3.00 Å) and 9 Hf at 3.20 to 3.77 Å", "Ni": "2 Sb at 2.57 Å and 7 Hf (5 at 2.63 to 2.69 and 2 at 3.10 to 3.34 Å)", "Sb": "2 Ni at 2.57 Å (94° apart) and 7 Hf at 2.88 to 3.00 Å"}, "shortest_distances_of_other_pairs_Å": {"Ni–Ni": 3.77, "Sb–Sb": 3.77}, "lowest_mixture_of_other_formulas": [{"formula": "Hf6NiSb2", "space_group": "P-62m", "share_of_atoms": 0.511, "formation_energy_eV_per_atom": -0.55, "structure_is_from": "the Materials Project"}, {"formula": "Hf3Ni4Sb4", "space_group": "I-42m", "share_of_atoms": 0.375, "formation_energy_eV_per_atom": -0.67, "structure_is_from": "OQMD"}, {"formula": "HfNi", "space_group": "Cmcm", "share_of_atoms": 0.114, "formation_energy_eV_per_atom": -0.5, "structure_is_from": "the Materials Project"}], "energy_above_that_mixture_meV_per_atom": 32}, "structure": {"cell": {"a": 5.558, "b": 3.767, "c": 7.728, "beta": 108.13}, "sites": [["Hf", "2e", 0.1767, 0.25, 0.4084], ["Hf", "2e", 0.7555, 0.25, 0.9433], ["Ni", "2e", 0.1231, 0.25, 0.7955], ["Sb", "2e", 0.6184, 0.25, 0.2893]], "relaxed_in": "r²SCAN", "before_relaxation": {"source": "a calculated one from the Alexandria database", "space_group": "P2_1/m", "cell": {"a": 5.598, "b": 3.794, "c": 7.754, "beta": 108.61}, "sites": [["Hf", "2e", 0.1778, 0.25, 0.407], ["Hf", "2e", 0.7564, 0.25, 0.9421], ["Ni", "2e", 0.1243, 0.25, 0.7971], ["Sb", "2e", 0.6191, 0.25, 0.2893]]}}, "notes_on_the_results": {"notes": ["The relaxed crystal is itself among the listed phases, one built by analogy with a form of Hf₂NiP.", "The magnetic order is undecided, since the lowest states are too close to rank with confidence. DFT often gives a metal weak moments that the real one lacks, so this one's may not be real."]}, "run_times": {"relaxation_and_ground_state": ["The learned potential PET-OMat, first guess at the structure, which DFT may not use (8 atoms): 12 s on 4 vCPUs (AMD EPYC).", "r²SCAN single point, 8 runs (8 atoms): from 18 s (240 k-points, light settings) to 60 s (240 k-points, spin-polarised, light settings) on 4 vCPUs (AMD EPYC), summing to 4.3 min.", "r²SCAN single point, 10 runs: from 16 s (8 atoms, 616 k-points) to 82 s (16 atoms, 120 k-points, spin-polarised, light settings) on 16 vCPUs (AMD EPYC), summing to 6.0 min.", "r²SCAN relaxation, 2 runs (8 atoms): 29 s (616 k-points, 5 steps) and 48 s (240 k-points, spin-polarised, 7 steps) on 16 vCPUs (AMD EPYC).", "r²SCAN single point with band energies (8 atoms, 616 k-points, bands at 399 k-points, spin-polarised): 47 s on 16 vCPUs (AMD EPYC).", "r²SCAN single point with density of states (8 atoms, 150 k-points, 1,200-point k-mesh for the density of states, spin-polarised): 24 s on 16 vCPUs (AMD EPYC).", "r²SCAN+SOC single point with density of states (8 atoms, 150 k-points, 1,200-point k-mesh for the density of states): 79 s on 16 vCPUs (AMD EPYC).", "Together these used 2.9 vCPU-hours."]}}